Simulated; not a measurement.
{"formula": "NiCu4Au5", "space_group": "P4/mmm", "property": "relaxed structure and formation energy", "method": {"name": "r²SCAN", "program": "our DFT code", "known_error": "On alloys and other crystals with few anions or none in our tests, it missed measured formation enthalpies by 0.05 eV per atom and volumes by 1.5% on average. Its competing phases and elements may have used any of our builds. Put on one zero, their energies agreed within 0.13 meV per atom in nine of ten, but about one magnetic run in fifty ended in another state."}, "notes": ["A learned potential took the relaxation's first steps, and DFT finished it. No distortion of lower symmetry was looked for, except any that an order of spins or orbitals brings, so the crystal may be unstable against one.", "The values with spin–orbit coupling rest on a further run, with no atom moved. All the others leave it out. In our tests on six compounds, our DFT code and VASP differed by 0.01 eV per atom on average in the coupling's effect on the formation energy.", "The hull is built from a list of measured and predicted phases of these elements, in the same method. Most of those were relaxed by a learned potential and then loosely by DFT, which in a few left the potential's cell as it was.", "In our tests the cohesive energies of 22 transition metals missed by 0.4 eV per atom on average, and a compound carries its elements' errors in proportion.", "The states at the Fermi level are averaged over about 0.1 eV.", "A label such as Cu1 counts that element's sites, in the structure's order.", "The formation energy is relative to ferromagnetic fcc Ni, fcc Cu and fcc Au.", "Our list of phases has no other structure of this formula, so none was compared."], "structure": {"cell": {"a": 2.883, "c": 17.329}, "sites": [["Ni", "1a", 0, 0, 0], ["Cu", "2g", 0, 0, 0.197], ["Cu", "2g", 0, 0, 0.3991], ["Au", "1d", 0.5, 0.5, 0.5], ["Au", "2h", 0.5, 0.5, 0.097], ["Au", "2h", 0.5, 0.5, 0.2982]], "relaxed_in": "r²SCAN", "before_relaxation": {"source": "a calculated one from the Alexandria database", "space_group": "P4/mmm", "cell": {"a": 2.95, "c": 17.207}, "sites": [["Ni", "1a", 0, 0, 0], ["Cu", "2g", 0, 0, 0.1973], ["Cu", "2g", 0, 0, 0.3994], ["Au", "1d", 0.5, 0.5, 0.5], ["Au", "2h", 0.5, 0.5, 0.0976], ["Au", "2h", 0.5, 0.5, 0.2986]]}}, "values": {"formation_energy_eV_per_atom": -0.019, "energy_above_hull_meV_per_atom": 28, "cohesive_energy_eV_per_atom": 3.75, "band_gap_eV": 0.0, "states_at_fermi_level_per_eV_per_atom": 0.35, "unenhanced_sommerfeld_coefficient_mJ_per_K2_per_mol_of_atoms": 0.81, "density_g_per_cm3": 14.97, "volume_Å3_per_atom": 14.4, "magnetic_order": "none", "formation_energy_with_spin_orbit_eV_per_atom": -0.035, "band_gap_with_spin_orbit_eV": 0.0, "states_at_fermi_level_with_spin_orbit_per_eV_per_atom": 0.36, "dimensions_of_bonding": 3, "is_polar": false, "nearest_neighbours_Å": {"Ni–Au": 2.64, "Cu–Au": 2.68}, "neighbours": {"Ni": "8 Au at 2.64 Å and 4 Ni at 2.88 Å [cuboctahedron]", "Cu1": "8 Au (4 at 2.68 and 4 at 2.69 Å) and 4 Cu at 2.88 Å [cuboctahedron]", "Cu2": "8 Au at 2.69 Å and 4 Cu at 2.88 Å [cuboctahedron]", "Au1": "8 Cu at 2.69 Å and 4 Au at 2.88 Å [cuboctahedron]", "Au2": "4 Ni at 2.64 Å, 4 Cu at 2.68 Å and 4 Au at 2.88 Å [cuboctahedron]", "Au3": "8 Cu at 2.69 Å and 4 Au at 2.88 Å [cuboctahedron]"}, "shortest_distances_of_other_pairs_Å": {"Ni–Cu": 3.41}, "lowest_mixture_of_other_formulas": [{"formula": "Cu2Au3", "space_group": "I4/mmm", "share_of_atoms": 0.5, "formation_energy_eV_per_atom": -0.05, "structure_is_from": "Alexandria"}, {"formula": "CuAu", "space_group": "P4/mmm", "share_of_atoms": 0.4, "formation_energy_eV_per_atom": -0.055, "structure_is_from": "the Materials Project"}, {"formula": "Ni", "share_of_atoms": 0.1}], "energy_above_that_mixture_meV_per_atom": 28}, "notes_on_the_results": {"notes": ["No lower state came from starting with parallel or opposed spins. The first, coarse run had moments, which died in the relaxation."]}, "run_times": {"relaxation_and_ground_state": ["The learned potential PET-OMat, first guess at the structure, which DFT may not use (10 atoms): 7 s on 4 vCPUs (Intel Xeon).", "Our DFT code, r²SCAN single point, 2 runs (10 atoms, spin-polarised): 19 s (64 k-points) and 54 s (242 k-points, light settings) on 4 vCPUs (AMD EPYC).", "Our DFT code, r²SCAN relaxation, 3 runs (10 atoms): from 15 s to 21 s (both of those: 324 k-points, spin-polarised, 7 steps) on 16 vCPUs (AMD EPYC), summing to 51 s.", "Our DFT code, r²SCAN single point, 6 runs: from 8 s (10 atoms, 288 k-points, light settings) to 28 s (20 atoms, 121 k-points, spin-polarised, light settings) on 4 vCPUs (AMD EPYC), summing to 1.8 min.", "Our DFT code, r²SCAN single point, 3 runs (20 atoms, 144 k-points, spin-polarised, light settings): 15 to 36 s each on 16 vCPUs (AMD EPYC), summing to 66 s.", "Our DFT code, r²SCAN single point with band energies (10 atoms, 392 k-points, bands at 175 k-points): 12 s on 16 vCPUs (AMD EPYC).", "Our DFT code, r²SCAN single point with density of states (10 atoms, 162 k-points, 1,296-point k-mesh for the density of states): 23 s on 4 vCPUs (AMD EPYC).", "Our DFT code, r²SCAN+SOC single point with density of states (10 atoms, 162 k-points, 1,296-point k-mesh for the density of states): 26 s on 16 vCPUs (AMD EPYC).", "Together these used 55 vCPU-minutes."]}}